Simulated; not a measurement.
{"formula": "CaLaMnTiO6", "space_group": "Pc", "property": "relaxed structure and formation energy", "method": {"name": "r²SCAN+U (U = 1.7 eV on Mn and 1.4 eV on Ti)", "program": "dft", "known_error": "On oxides and halides with a U in our tests, it missed measured formation enthalpies by 0.03 eV per atom and volumes by 1% on average. Its competing phases and elements may have used any of our builds. Put on one zero, their energies agreed within 0.13 meV per atom in nine of ten, but about one magnetic run in fifty ended in another state."}, "notes": ["A learned potential took the relaxation's first steps, and DFT finished it. No distortion of lower symmetry was looked for, except any that an order of spins or orbitals brings, so the crystal may be unstable against one.", "The hull is built from a list of measured and predicted phases of these elements, in the same method. Most of those were relaxed by a learned potential and then loosely by DFT, which in a few left the potential's cell as it was.", "The energies of the metals with a U, and of O₂, F₂ and Cl₂, each have a shift that is fitted to measured formation enthalpies.", "A label such as O1 counts that element's sites, in the structure's order.", "The formation energy is relative to fcc Ca, double hcp La, Mn's fitted energy, Ti's fitted energy and O₂'s fitted energy.", "Our list of phases has no other structure of this formula, so none was compared.", "The relaxed crystal is itself among the listed phases, one from the Materials Project.", "Its gap is called direct or indirect in the zone of the magnetic cell, which is twice as large as the crystal's primitive cell and folds its bands.", "In our tests on oxides, the gap in r²SCAN with a U missed measured ones by 0.5 eV on average, and was about as often too wide as too narrow.", "r²SCAN+U can choose the wrong magnetic order, or give one to a crystal that really has none."], "caution": "Some of these results are doubtful; see the notes after them.", "values": {"formation_energy_eV_per_atom": -3.206, "energy_above_hull_meV_per_atom": 26, "band_gap_eV": 0.49, "gap_is_direct": false, "least_direct_gap_eV": 0.98, "density_g_per_cm3": 5.35, "volume_Å3_per_atom": 11.72, "magnetic_order": "antiferromagnetic", "kind_of_order_is_decided_in_this_method": true, "net_moment_μB_per_formula_unit": 0.0, "dimensions_of_bonding": 3, "is_polar": true, "nearest_neighbours_Å": {"Mn–O": 1.89, "Ti–O": 1.94, "Ca–O": 2.38, "La–O": 2.4}, "neighbours": {"Ca": "8 O at 2.38 to 2.70 Å [2 more O at 3.18 to 3.21 Å]", "La": "10 O (8 at 2.40 to 2.71 and 2 at 3.12 to 3.13 Å) [2 more O at 3.23 to 3.26 Å]", "Mn": "6 O at 1.89 to 2.10 Å [MnO₆ octahedron, uneven bonds]", "Ti": "6 O at 1.94 to 1.99 Å [TiO₆ octahedron]", "O1 and O3": "1 Ti at 1.94 to 1.96 Å, 1 Mn at 2.08 to 2.10 Å (Ti–O–Mn 154°), 1 Ca at 2.38 to 2.41 Å and 2 La at 2.65 to 2.71 Å", "O2 and O4": "1 Ti at 1.94 to 1.96 Å, 1 Mn at 2.05 to 2.08 Å (Ti–O–Mn 157°), 1 La at 2.40 to 2.42 Å and 2 Ca at 2.59 to 2.70 Å", "O5": "1 Mn at 1.90 Å, 1 Ti at 1.98 Å (Mn–O–Ti 153°), 1 Ca at 2.40 Å and 2 La at 2.57 and 3.12 Å", "O6": "1 Mn at 1.89 Å, 1 Ti at 1.99 Å (Mn–O–Ti 156°), 1 La at 2.43 Å and 1 Ca at 2.47 Å"}, "shortest_distances_of_other_pairs_Å": {"Ca–Ti": 3.17, "Ca–Mn": 3.18, "La–Ti": 3.22, "La–Mn": 3.23, "Mn–Ti": 3.77, "Ca–La": 3.8}, "lowest_mixture_of_other_formulas": [{"formula": "CaTiO3", "space_group": "Pnma", "share_of_atoms": 0.5, "formation_energy_eV_per_atom": -3.455, "structure_is_from": "the Materials Project"}, {"formula": "LaMnO3", "space_group": "Pnma", "share_of_atoms": 0.5, "formation_energy_eV_per_atom": -3.01, "structure_is_from": "the Materials Project"}], "energy_above_that_mixture_meV_per_atom": 26}, "structure": {"cell": {"a": 5.531, "b": 5.605, "c": 9.324, "beta": 125.78}, "sites": [["Ca", "2a", 0, 0.2035, 0], ["La", "2a", 0.4842, 0.2826, 0.4992], ["Mn", "2a", 0.7405, 0.2503, 0.2485], ["Ti", "2a", 0.2408, 0.2504, 0.7504], ["O", "2a", 0.0008, 0.4487, 0.7921], ["O", "2a", 0.0701, 0.0304, 0.2863], ["O", "2a", 0.3994, 0.4674, 0.207], ["O", "2a", 0.4787, 0.0432, 0.7113], ["O", "2a", 0.5762, 0.2668, 0.0046], ["O", "2a", 0.9146, 0.2292, 0.4936]], "relaxed_in": "r²SCAN+U (U = 1.7 eV on Mn and 1.4 eV on Ti)", "before_relaxation": {"source": "a calculated one from the Materials Project", "space_group": "Pc", "cell": {"a": 5.565, "b": 5.674, "c": 9.409, "beta": 125.66}, "sites": [["Ca", "2a", 0, 0.2015, 0], ["La", "2a", 0.4806, 0.2896, 0.4991], ["Mn", "2a", 0.7382, 0.2494, 0.2484], ["Ti", "2a", 0.2391, 0.2486, 0.7503], ["O", "2a", 0.0012, 0.4463, 0.7931], ["O", "2a", 0.0752, 0.0336, 0.2895], ["O", "2a", 0.3963, 0.4667, 0.2055], ["O", "2a", 0.4752, 0.0476, 0.7072], ["O", "2a", 0.5772, 0.2699, 0.0033], ["O", "2a", 0.9072, 0.2266, 0.4944]]}}, "notes_on_the_results": {"notes": ["Through its 8 O, Ca shares faces with 1 La, 1 Mn and 1 Ti, edges with 4 La, 2 Mn and 2 Ti, and corners with 4 Ca, 1 La, 1 Mn and 1 Ti. Through its 10 O, La shares faces with 1 Ca, 2 Mn and 2 Ti, edges with 4 Ca, 2 Mn and 2 Ti, and corners with 1 Ca and 8 La. Through its 6 O, Mn shares faces with 1 Ca and 2 La, edges with 2 Ca and 2 La, and corners with 1 Ca and 6 Ti. Through its 6 O, Ti shares faces with 1 Ca and 2 La, edges with 2 Ca and 2 La, and corners with 1 Ca and 6 Mn.", "Occupations of the d shells' natural orbitals, out of 1 for each spin, with U = 1.7 eV on Mn and 1.4 eV on Ti: Mn, majority 0.99 × 3, 0.98, 0.43 and minority 0.24, 0.16, 0.09 × 2, 0.06; Ti, 0.31, 0.28, 0.18 × 2, 0.17 in both spins.", "The electrons with a U may settle in several states, and this is the lowest that a search found in this cell."]}, "run_times": {"relaxation_and_ground_state": ["The learned potential PET-OMat, first guess at the structure, which DFT may not use (20 atoms): 7 s on 4 vCPUs (Intel Xeon).", "r²SCAN+U single point, 2 runs (20 atoms, 36 k-points, spin-polarised): 17 to 31 s each on 4 vCPUs (AMD EPYC).", "r²SCAN+U single point, 25 runs (spin-polarised): from 14 s (20 atoms, 90 k-points, light settings) to 84 s (40 atoms, 96 k-points) on 16 vCPUs (AMD EPYC), summing to 14 min.", "r²SCAN+U search for the lowest filling of the orbitals (20 atoms, 12 k-points, spin-polarised, light settings): 23 s on 4 vCPUs (AMD EPYC).", "r²SCAN+U search for the lowest filling of the orbitals (40 atoms, 8 k-points, spin-polarised, light settings): 16 s on 16 vCPUs (AMD EPYC).", "r²SCAN+U relaxation (20 atoms, 90 k-points, spin-polarised, 7 steps): 44 s on 16 vCPUs (AMD EPYC).", "r²SCAN+U single point with band energies, 3 runs (40 atoms, 96 k-points, spin-polarised): from 1.7 min (bands at 37 k-points) to 4.4 min (bands at 174 k-points) on 16 vCPUs (AMD EPYC), summing to 8.0 min.", "Together these used 6.2 vCPU-hours."]}}